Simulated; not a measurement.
{"material": "amorphous SiO₂/largely crystalline HfO₂ with an oxide layer of 50% Sc and 50% Te", "family": "dipole layers between amorphous silica and largely crystalline hafnia", "design": {"dopant": "Sc", "codopant": "Te", "share": 50}, "added_cations_1e14_per_cm2": {"Sc": 3.63, "Te": 3.63}, "method": "Learned potentials made this structure. NEP89 quenched the two films, and PET-MAD relaxed them, and then, with every mass set to 25 u, melted the middle of the stack at 5000 K, held it at 3200 K for 4.5 ps, cooled it to 1400 K in 9 ps and then to 100 K, and relaxed it. r²SCAN at 500 eV (PAW, Γ point, dipole correction) then relaxed it for up to 12 steps, towards 0.12 eV/Å. Atoms tagged 0 stayed where the potentials put them, and those tagged 2 moved as one body. The undoped stacks' and crystalline oxides' values were calculated beforehand in the DFT code, with the same PAW files. A threshold shift is the vacuum step of a blank, which is the same stack with a layer of HfO₂, less this stack's.", "check_against_measurements": "This method missed its check: for six elements, differences between mean shifts were 0.32 V off, where 0.25 was allowed and predicting no change gives 0.44. That supports a large change's direction, and not its size. The other quantities are unchecked. Measured with Sc alone, in other stacks: −0.05 V for a whole film of its oxide, with fixed charge taken out (Adachi et al., ECS Transactions 11(4), 157, 2007). No measured shift was compared for Te.", "limits": "There is no silicon channel, gate metal or fixed charge, and the layer was put at the interface by hand. The potentials have no explicit long-range electrostatics. PET-MAD's energies favour large dipoles more than r²SCAN's do, so it probably exaggerates differences between layers. The slab's free faces can set its gap. The melt's height is fixed by an assumed volume for each oxide, which the added thickness mostly repeats.", "note": "This is one small glass. Its step scatters from glass to glass by 0.6 to 1.2 V, depending on the layer, so only the mean of many is a prediction. A state's shares are as the DFT code divides it among the atoms, and another division would give other shares.", "zero_of_the_shifts": "The blank only adds HfO₂ to HfO₂, which should shift nothing, yet its vacuum step lies 0.26 ± 0.05 V from that of the stack with no layer, for an unknown cause. So the zero of these shifts is unsure by about that much, and those from the blank were mostly more negative than the measured ones.", "threshold_shift_of_all_cells_V": {"mean": -0.511, "standard_error": 0.065, "cells": 126, "mean_from_the_stack_with_no_layer": -0.248}, "r2SCAN": {"vacuum_step_hafnia_less_silica_eV": -1.658, "slab_gap_eV": 3.21, "highest_filled_state_shares": {"Si": 0.01, "O": 0.92, "Hf": 0.02, "Te": 0.05, "Sc": 0.01}, "lowest_empty_state_shares": {"Si": 0.03, "O": 0.46, "Hf": 0.02, "Te": 0.48, "Sc": 0.01}, "threshold_shift_V": 0.042, "largest_force_left_eV_per_angstrom": 0.066, "dopants": {"Sc": {"effective_coordination_number": 5.13, "oxygen_bond_angstrom": 2.089, "share_of_its_oxygens_on_Si": 0.26, "share_of_its_oxygens_on_Hf": 0.74}, "Te": {"effective_coordination_number": 3.06, "oxygen_bond_angstrom": 1.924, "share_of_its_oxygens_on_Si": 0.31, "share_of_its_oxygens_on_Hf": 0.69}}, "Si_O_Si_bridges": 43, "oxygens_on_one_Si": 10, "O_O_bonds": 0}, "structure_from_the_learned_potentials": {"cell_angstrom": [10.5, 10.5, 29.0], "elements": "Si O Si O O O O O O Si O O O O Si Si O Si O Si O O O O Si O Si Si O O Si O O Si Si Si O O O Si O Si O O O Si Si Si Si O O O O O O O O O O O Si Si O O Si O O Si O O O O Hf O O O O O O O O O O O Hf Hf Hf O Hf O O O O O Hf Hf O O Hf O Hf O O O Hf O O O O Hf Hf O O Hf O O O O Hf Hf O O Hf Hf O O Hf O O Hf O O O Hf Hf O O O Hf O Hf O Hf O Te Te O O O Sc O Sc Sc O O O Sc O O O O O Te O Te O", "tags": "1110101011001010111000011000011000001001101011011110011011100010000111001111212221121112122211122121222212112221222121112112111221111221122122221111111111111111111111", "positions_angstrom": [[4.609, 7.221, 13.101], [10.485, 1.218, 10.387], [2.96, 3.145, 13.844], [9.895, 1.526, 6.015], [7.993, 1.514, 11.81], [2.95, 8.216, 5.293], [5.267, 6.188, 11.979], [3.954, 6.67, 8.718], [9.616, 3.552, 11.686], [7.789, 10.42, 11.436], [7.539, 0.433, 5.247], [5.524, 9.154, 5.218], [2.152, 8.989, 16.695], [8.316, 4.594, 7.659], [8.662, 7.968, 13.018], [4.426, 3.384, 8.541], [2.039, 1.956, 14.555], [7.23, 4.458, 8.861], [2.209, 2.346, 10.231], [0.412, 2.685, 6.558], [1.203, 8.597, 7.204], [1.874, 0.763, 8.183], [1.94, 2.366, 6.142], [7.067, 5.699, 9.934], [6.791, 5.773, 11.554], [10.326, 4.081, 5.993], [7.068, 9.426, 5.688], [8.041, 10.284, 8.288], [0.317, 2.795, 8.187], [5.128, 8.831, 9.942], [4.888, 9.638, 11.331], [9.375, 7.399, 7.239], [2.1, 6.208, 6.787], [9.219, 7.242, 5.621], [4.06, 9.236, 5.948], [2.875, 1.327, 6.993], [8.852, 9.36, 12.114], [3.12, 4.274, 8.213], [8.546, 5.795, 5.296], [8.05, 3.091, 11.352], [6.308, 10.066, 11.976], [1.636, 7.568, 6.015], [7.754, 6.939, 12.168], [5.764, 4.244, 8.188], [7.726, 3.2, 9.781], [3.635, 2.037, 10.972], [8.265, 1.59, 6.124], [3.984, 8.268, 8.948], [1.368, 7.492, 10.181], [4.668, 2.911, 10.085], [7.744, 10.201, 9.844], [0.289, 7.352, 5.088], [3.415, 0.221, 5.949], [1.321, 7.217, 11.732], [2.561, 8.532, 9.709], [9.588, 9.929, 7.952], [7.16, 4.247, 12.095], [3.989, 0.459, 11.019], [7.785, 6.109, 15.824], [7.849, 1.303, 7.702], [10.303, 8.498, 8.002], [2.657, 5.803, 8.262], [1.536, 6.061, 9.384], [7.112, 9.356, 7.32], [8.732, 4.411, 6.115], [4.313, 8.902, 7.499], [8.168, 8.371, 5.087], [1.029, 1.729, 9.236], [9.859, 7.09, 13.712], [10.496, 8.118, 9.559], [4.19, 2.051, 7.638], [7.878, 3.098, 5.622], [0.83, 4.521, 18.343], [7.986, 8.663, 14.369], [9.793, 5.854, 17.974], [3.866, 0.468, 16.088], [0.798, 4.253, 23.912], [0.885, 3.129, 19.779], [4.299, 4.254, 23.912], [0.799, 9.502, 23.913], [9.551, 1.844, 21.903], [4.316, 0.794, 20.3], [1.748, 4.152, 13.341], [7.799, 9.501, 23.912], [4.182, 9.883, 17.952], [9.605, 1.8, 19.562], [6.178, 7.007, 19.828], [4.3, 9.502, 23.912], [2.452, 7.082, 19.764], [6.05, 9.819, 22.093], [6.048, 1.846, 21.903], [9.55, 9.819, 22.092], [7.836, 5.83, 20.334], [4.201, 8.64, 12.392], [9.755, 6.332, 15.774], [2.548, 8.352, 23.483], [4.296, 7.062, 23.85], [7.709, 3.184, 19.345], [9.55, 3.102, 23.485], [5.68, 8.796, 19.108], [4.3, 5.687, 22.382], [7.802, 4.252, 23.913], [7.802, 7.06, 23.853], [4.301, 1.812, 23.86], [9.556, 6.93, 19.77], [2.549, 4.571, 22.094], [9.321, 0.154, 18.264], [1.916, 3.536, 16.92], [9.55, 4.566, 22.09], [6.05, 3.102, 23.486], [9.55, 8.351, 23.484], [0.698, 0.606, 20.167], [0.8, 7.06, 23.857], [4.301, 0.44, 22.387], [2.544, 7.098, 21.899], [4.32, 6.22, 20.215], [0.8, 1.811, 23.858], [0.729, 0.575, 16.273], [7.42, 9.905, 18.801], [6.067, 7.098, 16.106], [2.551, 1.849, 21.904], [4.001, 3.118, 19.156], [0.4, 2.65, 15.813], [2.55, 3.104, 23.487], [4.563, 5.778, 16.353], [8.063, 8.261, 19.685], [2.541, 1.864, 19.813], [6.051, 4.569, 22.094], [6.05, 7.095, 21.901], [5.75, 2.149, 19.586], [5.885, 0.716, 18.216], [6.555, 5.97, 18.112], [4.59, 8.333, 16.735], [7.801, 0.437, 22.385], [0.799, 5.689, 22.383], [3.012, 8.81, 19.172], [9.939, 1.957, 13.942], [7.8, 1.81, 23.855], [0.801, 0.439, 22.386], [5.92, 3.356, 17.528], [7.802, 5.686, 22.383], [9.553, 7.094, 21.901], [6.05, 8.352, 23.483], [2.551, 9.823, 22.095], [8.741, 9.704, 15.791], [7.54, 4.313, 17.716], [9.984, 2.804, 17.727], [9.899, 8.407, 16.454], [5.724, 7.422, 14.23], [1.404, 6.201, 13.402], [7.764, 0.791, 20.244], [4.02, 3.942, 16.846], [0.926, 9.832, 18.278], [10.023, 4.385, 15.528], [2.33, 5.976, 18.055], [0.543, 8.195, 19.385], [2.943, 7.041, 16.261], [1.253, 6.465, 15.429], [4.016, 3.612, 14.92], [0.789, 5.752, 20.228], [3.273, 6.76, 13.887], [7.28, 9.07, 16.84], [2.281, 10.397, 15.297], [2.513, 0.663, 18.284], [0.344, 2.24, 12.307], [3.643, 2.551, 12.493]]}, "structure_after_r2SCAN": {"cell_angstrom": [10.5, 10.5, 29.0], "elements": "Si O Si O O O O O O Si O O O O Si Si O Si O Si O O O O Si O Si Si O O Si O O Si Si Si O O O Si O Si O O O Si Si Si Si O O O O O O O O O O O Si Si O O Si O O Si O O O O Hf O O O O O O O O O O O Hf Hf Hf O Hf O O O O O Hf Hf O O Hf O Hf O O O Hf O O O O Hf Hf O O Hf O O O O Hf Hf O O Hf Hf O O Hf O O Hf O O O Hf Hf O O O Hf O Hf O Hf O Te Te O O O Sc O Sc Sc O O O Sc O O O O O Te O Te O", "tags": "1110101011001010111000011000011000001001101011011110011011100010000111001111212221121112122211122121222212112221222121112112111221111221122122221111111111111111111111", "positions_angstrom": [[4.523, 7.195, 13.001], [10.45, 1.243, 10.368], [2.909, 3.173, 13.759], [9.895, 1.526, 6.015], [7.919, 1.57, 11.78], [2.95, 8.216, 5.293], [5.162, 6.183, 11.85], [3.954, 6.67, 8.718], [9.577, 3.591, 11.649], [7.734, 10.478, 11.416], [7.539, 0.433, 5.247], [5.524, 9.154, 5.218], [2.011, 9.029, 16.454], [8.316, 4.594, 7.659], [8.566, 8.011, 12.916], [4.426, 3.384, 8.541], [1.946, 2.014, 14.462], [7.223, 4.475, 8.841], [2.191, 2.347, 10.215], [0.412, 2.685, 6.558], [1.203, 8.597, 7.204], [1.874, 0.763, 8.183], [1.94, 2.366, 6.142], [7.045, 5.736, 9.874], [6.714, 5.814, 11.474], [10.326, 4.081, 5.993], [7.068, 9.426, 5.688], [8.041, 10.284, 8.288], [0.317, 2.795, 8.187], [5.139, 8.819, 9.933], [4.86, 9.642, 11.302], [9.375, 7.399, 7.239], [2.1, 6.208, 6.787], [9.219, 7.242, 5.621], [4.06, 9.236, 5.948], [2.875, 1.327, 6.993], [8.814, 9.429, 12.086], [3.12, 4.274, 8.213], [8.546, 5.795, 5.296], [8.007, 3.146, 11.334], [6.261, 10.104, 11.963], [1.636, 7.568, 6.015], [7.627, 7.03, 12.055], [5.764, 4.244, 8.188], [7.701, 3.224, 9.763], [3.618, 2.021, 10.942], [8.265, 1.59, 6.124], [3.991, 8.264, 8.94], [1.372, 7.524, 10.156], [4.659, 2.909, 10.082], [7.702, 10.223, 9.833], [0.289, 7.352, 5.088], [3.415, 0.221, 5.949], [1.319, 7.314, 11.712], [2.564, 8.553, 9.676], [9.588, 9.929, 7.952], [7.116, 4.315, 12.059], [3.95, 0.442, 10.956], [7.657, 6.089, 15.666], [7.849, 1.303, 7.702], [10.303, 8.498, 8.002], [2.657, 5.803, 8.262], [1.547, 6.076, 9.393], [7.112, 9.356, 7.32], [8.732, 4.411, 6.115], [4.313, 8.902, 7.499], [8.168, 8.371, 5.087], [1.019, 1.726, 9.221], [9.756, 7.105, 13.57], [10.488, 8.125, 9.555], [4.19, 2.051, 7.638], [7.878, 3.098, 5.622], [0.685, 4.57, 18.179], [7.881, 8.648, 14.285], [9.629, 5.873, 17.794], [3.721, 0.484, 15.86], [0.636, 4.309, 23.71], [0.737, 3.173, 19.603], [4.137, 4.309, 23.71], [0.637, 9.558, 23.711], [9.389, 1.9, 21.701], [4.16, 0.837, 20.101], [1.719, 4.167, 13.189], [7.637, 9.557, 23.71], [4.043, 9.919, 17.706], [9.453, 1.829, 19.36], [6.017, 7.03, 19.635], [4.138, 9.558, 23.71], [2.284, 7.132, 19.569], [5.888, 9.875, 21.891], [5.886, 1.902, 21.701], [9.388, 9.875, 21.89], [7.686, 5.866, 20.139], [4.149, 8.65, 12.351], [9.611, 6.354, 15.6], [2.386, 8.407, 23.281], [4.134, 7.118, 23.648], [7.594, 3.232, 19.162], [9.388, 3.158, 23.283], [5.523, 8.792, 18.858], [4.138, 5.743, 22.18], [7.639, 4.308, 23.711], [7.64, 7.116, 23.651], [4.139, 1.868, 23.658], [9.389, 6.982, 19.576], [2.387, 4.627, 21.892], [9.156, 0.181, 18.071], [1.783, 3.565, 16.786], [9.388, 4.622, 21.888], [5.888, 3.158, 23.284], [9.388, 8.407, 23.282], [0.554, 0.644, 19.956], [0.637, 7.116, 23.655], [4.139, 0.496, 22.185], [2.382, 7.153, 21.697], [4.158, 6.272, 20.018], [0.638, 1.867, 23.656], [0.58, 0.578, 16.071], [7.256, 9.928, 18.634], [5.957, 7.118, 15.987], [2.389, 1.905, 21.703], [3.848, 3.156, 18.975], [0.277, 2.679, 15.676], [2.387, 3.16, 23.285], [4.437, 5.831, 16.277], [7.886, 8.308, 19.558], [2.39, 1.892, 19.603], [5.889, 4.625, 21.893], [5.888, 7.151, 21.699], [5.609, 2.175, 19.393], [5.734, 0.741, 18.027], [6.446, 5.964, 17.942], [4.462, 8.402, 16.462], [7.639, 0.493, 22.183], [0.637, 5.745, 22.181], [2.842, 8.836, 18.902], [9.874, 1.924, 13.801], [7.638, 1.866, 23.653], [0.639, 0.495, 22.184], [5.78, 3.379, 17.391], [7.64, 5.742, 22.181], [9.391, 7.15, 21.699], [5.887, 8.408, 23.281], [2.389, 9.879, 21.894], [8.621, 9.732, 15.667], [7.413, 4.313, 17.519], [9.838, 2.828, 17.549], [9.761, 8.431, 16.331], [5.671, 7.341, 14.098], [1.32, 6.196, 13.3], [7.588, 0.844, 20.044], [3.876, 3.996, 16.762], [0.801, 9.848, 18.06], [9.914, 4.408, 15.337], [2.181, 6.008, 17.886], [0.385, 8.232, 19.186], [2.823, 7.074, 16.084], [1.125, 6.462, 15.3], [3.939, 3.666, 14.839], [0.62, 5.804, 20.038], [3.193, 6.742, 13.803], [7.165, 9.086, 16.695], [2.135, 10.434, 15.077], [2.374, 0.706, 18.062], [0.314, 2.274, 12.215], [3.623, 2.5, 12.469]]}, "run_times": ["melt and quench of 2 cells with the learned potential PET-MAD, 64 runs (166 atoms): 2,055 to 4,814 s each on 4 vCPUs (AMD EPYC, Intel Xeon).", "r²SCAN relaxation, 128 runs (166 atoms): 116 to 928 s each on 16 vCPUs (AMD EPYC, Intel Xeon).", "HSE06 single point, 4 runs (166 atoms): 445 to 542 s each on 16 vCPUs (AMD EPYC)."]}